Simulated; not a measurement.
{"formula": "K2Pd(OH)6", "space_group": "R-3", "property": "Bader charges", "method": {"name": "r²SCAN, with Bader's analysis of the density", "program": "our DFT code", "known_error": "In our tests on over 100 crystals, our DFT code's and VASP's mean charges of an element differed by 0.01 e in the median, and by about 0.3 e at most, in perchlorates, where our DFT code's match a calculation with all the electrons."}, "notes": ["A Bader charge is not an oxidation state: in a salt it's usually smaller, and in an alloy it also counts how the atoms share the space.", "Our own script averages the atoms' charges, and gives any maximum of the density on a bond between two like atoms of a non-metal or metalloid to those atoms.", "The remaining notes are on the crystal's structure and ground state.", "In our tests on compounds of Rh, Ir, Pd, Pt or Au with oxygen or a halogen, the gap in r²SCAN was typically 30 to 50% narrower than HSE06's, which may itself be too wide."], "values": {"mean_charges_e": {"K": 0.87, "Pd": 1.54, "O": -1.13, "H": 0.58}, "mean_basin_volumes_Å3": {"K": 18.1, "Pd": 10.9, "O": 15.0, "H": 2.0}}, "structure": {"cell": {"a": 6.396, "c": 12.611}, "sites": [["K", "6c", 0, 0, 0.2872], ["Pd", "3a", 0, 0, 0], ["O", "18f", 0.0459, 0.4623, 0.7583], ["H", "18f", 0.0194, 0.5763, 0.7995]], "relaxed_in": "r²SCAN", "starting_structure": "a calculated one, made by putting other elements into a structure from the Materials Project or the Crystallography Open Database and relaxing it with the learned potential PET-OMat"}, "ground_state": {"method": "r²SCAN", "program": "our DFT code", "energy_above_hull_meV_per_atom": 0, "magnetic_order": "none"}, "run_times": {"this_property": ["Our DFT code, r²SCAN single point with Bader charges (15 atoms, 7×7×7 k-mesh): 22 s on 4 vCPUs (Intel Xeon)."]}}